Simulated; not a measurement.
{"formula": "BaYAgS3", "space_group": "C2/m", "property": "effective masses", "method": {"name": "r²SCAN+rVV10 without spin–orbit coupling or phonons, as the bare bands' conductivity masses, averaged over each edge's carriers at 300 K", "program": "The DFT code and BoltzTraP2 26.3.1", "known_error": "In our tests against HSE06 with spin–orbit coupling, r²SCAN's mean masses were 8% off for the electrons of 12 semiconductors and 13% off for the holes of nine, which were mostly too light."}, "notes": ["A carrier's mass is the harmonic mean over directions.", "The distance to the next band is the least at one k-point, among the states within 0.1 eV of the edge.", "Coordinates of k are in the reciprocal axes of the conventional cell.", "The remaining notes are on the crystal's structure and ground state.", "r²SCAN+rVV10 puts Cu's and Ag's filled d levels too high, so such a compound's gap is typically 0.6 to 1.1 eV too narrow, and can close."], "caution": "The crystal's structure or ground state is in some doubt; see the notes after the results.", "structure": {"cell": {"a": 17.456, "b": 4.042, "c": 8.522, "beta": 103.05}, "sites": [["Ag", "4i", 0.0185, 0, 0.71], ["Ba", "4i", 0.3648, 0, 0.93], ["Y", "4i", 0.3363, 0, 0.4186], ["S", "2a", 0, 0, 0], ["S", "2d", 0, 0.5, 0.5], ["S", "4i", 0.1737, 0, 0.3681], ["S", "4i", 0.1765, 0, 0.8041]], "relaxed_in": "r²SCAN+rVV10", "starting_structure": "a calculated one from the Open Quantum Materials Database"}, "values": {"electron_mass_mₑ": 0.47, "electron_masses_by_direction_mₑ": {"along b": 0.34, "along c": 0.39, "normal to the bc plane": 1.0}, "electron_density_of_states_mass_mₑ": 0.51, "effective_density_of_conduction_states_at_300_K_per_cm3": 9e+18, "conduction_bottom_at": "zone-boundary point k = (1, 0, 0)", "distance_to_the_next_conduction_band_eV": 0.66, "hole_mass_mₑ": 0.75, "hole_masses_by_direction_mₑ": {"along b": 0.38, "along c": 0.73, "normal to the bc plane": 20}, "hole_density_of_states_mass_mₑ": 1.3, "effective_density_of_valence_states_at_300_K_per_cm3": 3.6e+19, "valence_top_at": "Γ", "distance_to_the_next_valence_band_eV": 0.49}, "ground_state": {"method": "r²SCAN+rVV10", "program": "dft", "energy_above_hull_meV_per_atom": 17, "magnetic_order": "none"}, "notes_on_the_results": {"notes": ["The remaining notes are on the crystal's structure and ground state.", "The crystal lies 17 meV per atom above another structure of this formula, one from OQMD in space group Cmcm."]}, "run_times": {"this_property": ["r²SCAN+rVV10 single point with band energies, 5 runs (12 atoms, 36 k-points): from 8 s (bands at 58 k-points) to 18 s (bands at 320 k-points) on 16 vCPUs (AMD EPYC), summing to 66 s.", "BoltzTraP2, band interpolation and Boltzmann transport (12 atoms, 3 bands, 415 irreducible k-points): 5 s on 4 vCPUs (AMD EPYC).", "Together these used 18 vCPU-minutes."]}}